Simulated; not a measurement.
{"formula": "AgSn3Te4", "space_group": "P2/c", "property": "plasma frequency and Fermi velocity", "method": {"name": "r²SCAN+rVV10", "program": "The DFT code and BoltzTraP2 26.3.1", "known_error": "In our tests on 28 metals, its plasma frequencies missed the measured ones by 13% in the median and were mostly too high, most of all in the magnets Fe and FeSn, at 1.7 and 2.6 times the measured."}, "notes": ["BoltzTraP2 interpolated the bands from 2610 irreducible k-points. The sums over the Fermi surface are at 300 K, without spin–orbit coupling. The plasma frequency is Drude's, unscreened. All electrons are taken to have one mean free path λ, which isn't calculated. Correlations that make electrons heavier are left out."], "structure": {"cell": {"a": 7.548, "b": 8.741, "c": 7.572, "beta": 109.79}, "sites": [["Ag", "2e", 0, 0.1244, 0.25], ["Sn", "2e", 0, 0.6276, 0.25], ["Sn", "2f", 0.5, 0.3717, 0.25], ["Sn", "2f", 0.5, 0.8778, 0.25], ["Te", "4g", 0.2407, 0.1204, 0.9997], ["Te", "4g", 0.2441, 0.3686, 0.4947]], "relaxed_in": "r²SCAN+rVV10", "starting_structure": "a calculated one from the Alexandria database"}, "values": {"plasma_frequency_eV": 3.22, "rms_fermi_velocity_1e5_m_per_s": 5.12, "resistivity_times_mean_free_path_1e-16_ohm_m2": 26.0, "lowest_plasma_frequency_eV": 3.15, "highest_plasma_frequency_eV": 3.36, "resistivity_times_mean_free_path_along_best_axis_1e-16_ohm_m2": 24.4, "resistivity_times_mean_free_path_along_worst_axis_1e-16_ohm_m2": 27.1}, "ground_state": {"method": "r²SCAN+rVV10", "program": "dft", "energy_above_hull_meV_per_atom": 18, "magnetic_order": "none"}, "notes_on_the_results": {"notes": ["The plasma frequency is 3.36 eV along [10−1], 3.15 along [101] and 3.15 along b, with a root mean square of 3.22. On their own k-mesh, these sums have 0.44 states per eV and atom at the Fermi level.", "The resistivity times λ is 24.4 × 10⁻¹⁶ Ω m² at 2° from [10−1], 26.6 along b and 27.1 at 2° from [101], with a harmonic mean of 26.0."]}, "run_times": {"this_property": ["r²SCAN+rVV10 single point with band energies, 11 runs (16 atoms, 120 k-points): from 27 s (bands at 55 k-points) to 2.6 min (bands at 981 k-points) on 16 vCPUs, summing to 13 min.", "BoltzTraP2, band interpolation and Boltzmann transport, 5 runs (16 atoms, 5 bands): from 3 s (55 irreducible k-points) to 30 s (2,610 irreducible k-points) on 4 vCPUs (AMD EPYC), summing to 46 s.", "Together these used 3.6 vCPU-hours."]}}